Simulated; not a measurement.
{"formula": "SiSe2", "space_group": "Cmc2_1", "property": "relaxed structure and formation energy", "method": {"name": "r²SCAN+rVV10", "program": "dft", "known_error": "On layered crystals in our tests, it missed measured formation enthalpies by 0.08 eV per atom and volumes by 1.9% on average. Its competing phases and elements may have used any of our builds. Put on one zero, their energies agreed within 0.13 meV per atom in nine of ten, but about one magnetic run in fifty ended in another state."}, "notes": ["A learned potential took the relaxation's first steps, and DFT finished it. No distortion of lower symmetry was looked for, except any that an order of spins or orbitals brings, so the crystal may be unstable against one.", "The hull is built from a list of measured and predicted phases of these elements, in the same method. Most of those were relaxed by a learned potential and then loosely by DFT, which in a few left the potential's cell as it was.", "A label such as Se1 counts that element's sites, in the structure's order.", "The formation energy is relative to diamond Si and trigonal Se.", "The list of phases keeps few compounds that are far from stable, so others may well be bound, and the lowest mixture would then be lower.", "The gap in r²SCAN+rVV10 is typically 20 to 30% too narrow, by our tests."], "structure": {"cell": {"a": 3.558, "b": 14.283, "c": 6.019}, "sites": [["Si", "4a", 0, 0.0758, 0], ["Se", "4a", 0, 0.0744, 0.3807], ["Se", "4a", 0, 0.3329, 0.3872]], "relaxed_in": "r²SCAN+rVV10", "before_relaxation": {"source": "a calculated one from the Alexandria database", "space_group": "Cm", "cell": {"a": 15.465, "b": 3.597, "c": 6.154, "beta": 91.08}, "sites": [["Si", "2a", 0, 0, 0], ["Si", "2a", 0.1387, 0, 0.5068], ["Se", "2a", 0.1394, 0, 0.1299], ["Se", "2a", 0.4146, 0, 0.1075], ["Se", "2a", 0.7241, 0, 0.622], ["Se", "2a", 0.9992, 0, 0.6231]]}}, "values": {"formation_energy_eV_per_atom": -0.454, "energy_above_hull_meV_per_atom": 50, "cohesive_energy_eV_per_atom": 3.86, "band_gap_eV": 1.29, "gap_is_direct": false, "least_direct_gap_eV": 1.49, "density_g_per_cm3": 4.04, "volume_Å3_per_atom": 25.49, "magnetic_order": "none", "dimensions_of_bonding": 2, "is_polar": true, "nearest_neighbours_Å": {"Si–Se": 2.26}, "neighbours": {"Si": "4 Se (1 at 2.26, 1 at 2.29 and 2 at 2.31 Å) [SiSe₄ tetrahedron, angles 101 to 116°]", "Se1": "2 Si at 2.26 and 2.29 Å (109° apart)", "Se2": "2 Si at 2.31 Å (101° apart)"}, "shortest_distances_of_other_pairs_Å": {"Si–Si": 3.56}, "lowest_mixture_of_other_formulas": [{"formula": "Se", "share_of_atoms": 0.667}, {"formula": "Si", "share_of_atoms": 0.333}], "energy_above_that_mixture_meV_per_atom": -454}, "measured": ["Measured on SiSe2 (phase not stated): band gap 2.4 eV.", "Measured on SiSe2 (phase not stated): cohesive energy 3.61 eV per atom (heats of formation).", "Measured on SiSe2 (phase not stated): density 3.665 g/cm³.", "Measured on SiSe2 (Ibam): density 3.65 g/cm³.", "Measured on SiSe2 (Ibam): formation enthalpy -180 kJ/mol (298 K, thermochemical tables).", "Measured on SiSe2 (Ibam): volume 28.25 Å³/atom (diffraction).", "Measured on SiSe2 (Ibam): volume 28.28 Å³/atom (diffraction)."], "notes_on_the_results": {"notes": ["The crystal's relaxation began in space group Cm with 6 atoms in the primitive cell, and ended within 0.03 Å of the higher symmetry of space group Cmc2_1.", "Through its 4 Se, Si shares corners with 4 Si (Si–Se–Si 101 to 109°).", "The strongest bonds, judged by their lengths, form layers, and the shortest contact between those is Se–Se at 3.69 Å.", "The crystal lies 50 meV per atom above another structure of this formula, one built by analogy with a form of SiS₂, in space group P2_1/c. That structure has a formation energy of −0.504 eV per atom and 26.6 Å³ per atom, and is listed with 12 atoms in its primitive cell. On its own mesh of k-points, that structure's gap is 2.6 eV in r²SCAN+rVV10.", "Another structure of this formula, a measured one (COD 2107125) in space group Ibam, whose strongest bonds, judged by their lengths, form chains, lies 35 meV per atom below the crystal.", "No moments survive from a start with parallel spins.", "The band gap is indirect, from Γ to a point near k = (0, 0, 0.42). The least direct gap lies at Γ. Here k is in the reciprocal axes of the conventional cell."]}, "run_times": {"relaxation_and_ground_state": ["The learned potential PET-MAD, first guess at the structure, which DFT may not use (6 atoms): 9 s on 4 vCPUs (AMD EPYC).", "r²SCAN+rVV10 single point (6 atoms, 60 k-points, spin-polarised): 12 s on 4 vCPUs (AMD EPYC).", "r²SCAN+rVV10 relaxation (6 atoms, 60 k-points, 9 steps): 27 s on 4 vCPUs (AMD EPYC).", "r²SCAN+rVV10 relaxation (6 atoms, 270 k-points, 4 steps): 13 s on 16 vCPUs (AMD EPYC).", "r²SCAN+rVV10 single point with band energies, 3 runs (6 atoms, 60 k-points): from 10 s (bands at 10 k-points) to 22 s (bands at 133 k-points) on 4 vCPUs (AMD EPYC), summing to 46 s.", "Together these used 9.7 vCPU-minutes."]}}